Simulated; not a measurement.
{"material": "amorphous Zr₀.₆Ta₀.₄O₂.₂ on GaAs", "family": "amorphous insulators on silicon, germanium and other cubic channels", "design": {"channel": "GaAs", "host": "Zr", "guest": "Ta", "share": 0.4, "nitrogen": 0}, "what": "band alignment of amorphous Zr₀.₆Ta₀.₄O₂.₂ and GaAs(001), as the mean of 10 stacks", "method": "A stack is periodic, with two abrupt interfaces on GaAs(001), and has no native oxide, interlayer, hydrogen or fixed charge. Both of the channel's faces end in Ga. The insulator has just enough extra anions to take the electrons of the faces' cut bonds. The insulator was melted and quenched between the faces by the learned potential PET-MAD, with every mass set to 25 u, under restraints that keep the channel whole, its back bonds free of anions, the anions apart and the film unpolarised. Then r²SCAN relaxed it for up to about eight steps at one k-point, with the channel's inner planes held, and lined up the two sides by the potentials at their atoms. The insulator's edges are medians over 6 cells of the glass alone, which PET-MAD quenched and r²SCAN relaxed. They are from PBE0 with 1/ε∞ of exact exchange, in one snapshot of PET-MAD's zero-point and 300 K vibrations. The channel's edges are HSE06's at r²SCAN's lattice, with the valence edge raised as spin–orbit coupling raises r²SCAN's. The code is our DFT code, but for the channel's lattice and spin–orbit shift and the glass's ε∞, which are VASP's. The optical permittivity is from r²SCAN in VASP.", "check_against_measurements": {"summary": "This method failed its check, against internal photoemission from one group on 12 channels and photoemission from seven groups on silicon. Between channels, a change in the insulator's conduction edge over the channel's valence edge was 0.68 eV off (root mean square), where 0.5 was allowed and predicting no change gives 0.70. A change of insulator was 0.69 eV off for electrons, against 0.64, and 0.87 for holes, against 0.92. Without silica, both were about twice as far off as predicting no change. Against internal photoemission, the conduction edges of insulators other than silica lay 0.5 eV too low on silicon, on average, and 0.5 eV too high on germanium. Barriers for holes were 0.7 eV too high on average, and Al₂O₃'s and HfO₂'s on silicon 0.9 to 2.3 eV too high. Nine of the alloy channels weren't compared, SiGe among them. The channel's gap, which the barrier for electrons subtracts, is unchecked, as are the density, the permittivity and the bonds.", "properties": {}}, "caveats": ["The potential feels no long-range field, and it sets where the ions near the interface end up, and so the interface's dipole. Melting eight pairs again in r²SCAN moved their mean barriers by up to 0.7 eV, and the standard errors leave that out.", "A stack has a gap if r²SCAN gives it over 0.3 eV at its one k-point. The others are averaged in, and the mean is unsound if they are the majority.", "By our own rule, a cell is partly crystallised if its cations' strongest Bragg peak is over half a perfect crystal's. Glassy ones have 0.15 to 0.4 of it, and some lie between.", "The hybrid's gaps of these glasses can miss those of real films by about 2 eV either way. Silica's is 9.9 eV against a measured 8.9 (Afanas'ev and Stesmans, 2000)."], "percent_of_stacks_with_a_gap": 100.0, "channel_gap_ev": 1.231, "values": {"electron_barrier_ev": 1.316, "hole_barrier_ev": 2.94, "insulator_gap_ev": 5.487, "density_g_cm3": 6.097, "optical_permittivity": 4.3}, "standard_errors_of_sampling": {"electron_barrier_ev": 0.108, "hole_barrier_ev": 0.124, "insulator_gap_ev": 0.164, "density_g_cm3": 0.14, "optical_permittivity": 0.107}, "standard_deviation_between_stacks_ev": 0.237, "with_the_glass_edges_from": {"r2scan": {"electron_barrier_ev": 0.714, "hole_barrier_ev": 2.154}, "hse06": {"electron_barrier_ev": 1.097, "hole_barrier_ev": 2.837}, "dielectric_dependent_pbe0_at_rest": {"electron_barrier_ev": 1.42, "hole_barrier_ev": 3.1}}, "partly_crystallised_but_counted_with_the_rest": {"stacks": "0 of 10", "cells_of_the_glass": "0 of 6"}, "definitions": "The barrier for holes is the channel's valence edge less the insulator's, and that for electrons is the insulator's conduction edge less the channel's. By our own rule, the glass's valence edge passes over one filled level for every 20 anions, which in oxides usually puts it 0.2 to 0.7 eV under the highest, and with nitrogen can put it further. Its conduction edge passes over up to as many empty levels that are spread over fewer than ten atoms.", "run_times": ["r²SCAN and HSE06 on the channel's crystal in our DFT code (8 atoms): 46 s on 16 vCPUs (Intel Xeon).", "melt, quench and vibrations of the glass with PET-MAD, 6 runs (96 atoms): 2,016 to 2,925 s each on 4 vCPUs (AMD EPYC).", "r²SCAN relaxation of the glass in our DFT code, 6 runs (96 atoms): 234 to 653 s each on 16 vCPUs (AMD EPYC, Intel Xeon).", "levels of the glass in our DFT code, once with HSE06 and twice with dielectric-dependent PBE0, 6 runs (96 atoms): 194 to 673 s each on 16 vCPUs (AMD EPYC, Intel Xeon).", "melt and quench of the insulator on the channel with PET-MAD, 10 runs (228 atoms): 960 to 3,645 s each on 16 vCPUs (AMD EPYC).", "r²SCAN relaxation of the stack in our DFT code, 10 runs (228 atoms): 246 to 506 s each on 16 vCPUs (AMD EPYC, Intel Xeon)."]}